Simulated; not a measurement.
{"formula": "CsPbF3", "space_group": "Pm-3m", "property": "band gap under pressure", "method": {"name": "r²SCAN, from cells of slightly less and more volume with the shape and atoms relaxed, at 0 K", "program": "dft", "known_error": "In our tests of r²SCAN on nine mostly stiff crystals without moments, the gap's dE/d ln V was on average 1.0 eV from the measured one and its dE/dP 7 meV per GPa, though a soft crystal's error per GPa can be many times that."}, "notes": ["The slopes leave out spin–orbit coupling, which can change them.", "The remaining notes are on the crystal's structure and ground state.", "A real form can lie above another if it is made at high pressure or temperature. DFT can also misrank two forms, as r²SCAN puts rutile above anatase, and hcp Co above bcc.", "Without spin–orbit coupling, the gap in r²SCAN of a halide of Tl or Pb is typically about 10% too narrow.", "With spin–orbit coupling a gap in r²SCAN is usually too narrow, so it needn't be nearer the real one than the gap without."], "caution": "The crystal's structure or ground state is in some doubt; see the notes after the results.", "structure": {"cell": {"a": 4.832}, "sites": [["Cs", "1a", 0, 0, 0], ["Pb", "1b", 0.5, 0.5, 0.5], ["F", "3c", 0, 0.5, 0.5]], "relaxed_in": "r²SCAN", "starting_structure": "a measured one from the Crystallography Open Database"}, "values": {"gap_slope_with_pressure_meV_per_GPa": -99.7, "gap_slope_with_log_volume_eV": 4.58, "least_direct_gap_slope_with_log_volume_eV": 4.58, "hydrostatic_bulk_modulus_GPa": 45.9}, "ground_state": {"method": "r²SCAN", "program": "dft", "energy_above_hull_meV_per_atom": 13, "band_gap_eV": 3.18, "band_gap_with_spin_orbit_eV": 2.06, "magnetic_order": "none"}, "notes_on_the_results": {"notes": ["With 2% less and more volume (steps of 0.02 in ln V), and the shape and atoms relaxed, the pressure changes by +0.96 and −0.87 GPa, which is a bulk modulus of 45.9 GPa.", "The r²SCAN gap changes by −94 meV when squeezed and by +89 meV when stretched, so dE/d ln V is 4.58 eV and dE/dP is −99.7 meV per GPa.", "The gap stays direct, so the least direct gap has nearly the same slope.", "The remaining notes are on the crystal's structure and ground state.", "The crystal lies 13 meV per atom above another structure of this formula, one built by analogy with a form of CsSnF₃, in space group Pnma."]}, "run_times": {"this_property": ["r²SCAN relaxation in a fixed cell, 3 runs (5 atoms, 500 k-points, 1 step): 6 to 7 s each on 4 vCPUs (AMD EPYC), summing to 20 s.", "r²SCAN single point with band energies, 3 runs (5 atoms, 5×5×5 k-mesh, bands at 20 k-points): 5 s each on 4 vCPUs (AMD EPYC), summing to 15 s.", "Together these used 2.3 vCPU-minutes."]}}